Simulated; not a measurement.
{"formula": "V3Ir", "space_group": "Pm-3n", "property": "vacancy", "of": {"defect": "Ir vacancy", "charge": 0}, "method": {"name": "r²SCAN supercell, relaxed in a fixed cell", "program": "dft", "known_error": "In 25 pure metals the vacancy's energy was 0.3 eV from the measured one on average and up to 1.1 eV off; no alloy or metallic compound was checked, and of magnetic compounds only two oxides, whose O vacancies were 0.3 and 0.9 eV too high."}, "notes": ["It is in a supercell of 64 atoms that repeats every 9.5 Å.", "In the compound the chemical potential of Ir is at most its element's, and wherever it is lower, the vacancy costs less by as much.", "The values leave out spin–orbit coupling."], "caution": "The crystal's structure or ground state is in some doubt; see the notes after the results.", "structure": {"cell": {"a": 4.756}, "sites": [["V", "6c", 0.25, 0, 0.5], ["Ir", "2a", 0, 0, 0]], "relaxed_in": "r²SCAN", "starting_structure": "a measured one from the Crystallography Open Database"}, "values": {"formation_energy_with_its_atom_put_in_its_element_eV": 5.8, "the_same_with_no_atom_moved_eV": 5.81, "element_as": "fcc Ir (space group Fm-3m)", "change_of_net_moment_muB": 0.0}, "ground_state": {"method": "r²SCAN", "program": "dft", "energy_above_hull_meV_per_atom": 0, "magnetic_order": "none"}, "notes_on_the_results": {"notes": ["Relaxing moves the nearest atoms: 12 V by under 0.01 Å on average.", "A learned potential (PET-OMat) gave DFT its first guess, and found no other low minimum by pushing the atoms around this vacancy.", "The remaining notes are on the crystal's structure and ground state.", "Learned potentials relaxed some other structures of this formula and put them higher, and DFT didn't calculate them, so one may still be lower."]}, "run_times": {"this_property": ["The learned potential PET-OMat, relaxations of a supercell with a vacancy (63 atoms, 1 defect position): 35 s on 16 vCPUs (AMD EPYC).", "r²SCAN relaxation in a fixed cell, 2 runs (3×3×3 k-mesh): 2.1 min (64 atoms, 3 steps) and 2.7 min (63 atoms, 4 steps) on 16 vCPUs (AMD EPYC).", "r²SCAN single point, 4 runs (63 atoms): from 37 s (3×3×3 k-mesh) to 3.0 min (256 k-points) on 16 vCPUs, summing to 6.7 min.", "r²SCAN single point, 2 runs (8 atoms): 5 s (6×6×6 k-mesh) and 15 s (2,048 k-points) on 4 vCPUs (Intel Xeon).", "Together these used 3.3 vCPU-hours.", "Its runs, timed or not, include those on the perfect crystal, but not any shared ones behind its element's energy."]}}